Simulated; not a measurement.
{"material": "amorphous SiO₂/largely crystalline HfO₂ with an oxide layer of 75% Nb and 25% Mg", "family": "dipole layers between amorphous silica and largely crystalline hafnia", "design": {"dopant": "Mg", "codopant": "Nb", "share": 75}, "added_cations_1e14_per_cm2": {"Mg": 1.81, "Nb": 5.44}, "method": "Learned potentials made this structure. NEP89 quenched the two films, and PET-MAD relaxed them, and then, with every mass set to 25 u, melted the middle of the stack at 5000 K, held it at 3200 K for 4.5 ps, cooled it to 1400 K in 9 ps and then to 100 K, and relaxed it. r²SCAN at 500 eV (PAW, Γ point, dipole correction) then relaxed it for up to 12 steps, towards 0.12 eV/Å. Atoms tagged 0 stayed where the potentials put them, and those tagged 2 moved as one body. The undoped stacks' and crystalline oxides' values were calculated beforehand in the DFT code, with the same PAW files. A threshold shift is the vacuum step of a blank, which is the same stack with a layer of HfO₂, less this stack's.", "check_against_measurements": "This method missed its check: for six elements, differences between mean shifts were 0.32 V off, where 0.25 was allowed and predicting no change gives 0.44. That supports a large change's direction, and not its size. The other quantities are unchecked. No measured shift was compared for Nb.", "limits": "There is no silicon channel, gate metal or fixed charge, and the layer was put at the interface by hand. The potentials have no explicit long-range electrostatics. PET-MAD's energies favour large dipoles more than r²SCAN's do, so it probably exaggerates differences between layers. The slab's free faces can set its gap. The melt's height is fixed by an assumed volume for each oxide, which the added thickness mostly repeats.", "note": "This is one small glass. Its step scatters from glass to glass by 0.6 to 1.2 V, depending on the layer, so only the mean of many is a prediction. A state's shares are as the DFT code divides it among the atoms, and another division would give other shares.", "zero_of_the_shifts": "The blank only adds HfO₂ to HfO₂, which should shift nothing, yet its vacuum step lies 0.26 ± 0.05 V from that of the stack with no layer, for an unknown cause. So the zero of these shifts is unsure by about that much, and those from the blank were mostly more negative than the measured ones. This layer's mean shift is negative from the blank and positive from the stack with no layer, so the calculation doesn't show which way it moves a threshold.", "threshold_shift_of_all_cells_V": {"mean": -0.23, "standard_error": 0.07, "cells": 128, "mean_from_the_stack_with_no_layer": 0.035}, "r2SCAN": {"vacuum_step_hafnia_less_silica_eV": -1.663, "slab_gap_eV": 2.714, "highest_filled_state_shares": {"O": 0.94, "Si": 0.0, "Hf": 0.04, "Nb": 0.01, "Mg": 0.01}, "lowest_empty_state_shares": {"O": 0.32, "Si": 0.01, "Hf": 0.03, "Nb": 0.64, "Mg": 0.0}, "threshold_shift_V": 0.665, "largest_force_left_eV_per_angstrom": 0.375, "dopants": {"Mg": {"effective_coordination_number": 4.69, "oxygen_bond_angstrom": 2.121, "share_of_its_oxygens_on_Si": 0.33, "share_of_its_oxygens_on_Hf": 0.44}, "Nb": {"effective_coordination_number": 5.05, "oxygen_bond_angstrom": 1.935, "share_of_its_oxygens_on_Si": 0.19, "share_of_its_oxygens_on_Hf": 0.67}}, "Si_O_Si_bridges": 44, "oxygens_on_one_Si": 8, "O_O_bonds": 0}, "structure_from_the_learned_potentials": {"cell_angstrom": [10.5, 10.5, 30.0], "elements": "O O Si Si Si Si O Si O O O Si O O O O O O O O Si Si Si Si O O O O O O O Si O O O O O O Si O Si O O O Si Si Si Si O O Si Si Si O O O Si O O O O O O Si Si Si O O O O O O Hf O O O Hf O Hf O O Hf Hf O Hf O O O O Hf O Hf Hf O O O O O O O O O O O O O O O O Hf O O Hf Hf O Hf O O O O Hf Hf Hf O Hf Hf Hf Hf O O O O O O Hf O O O O Hf Hf O O Hf O Nb Nb O O Nb O Nb O O O Mg O O O O O O O Nb Mg Nb O O O", "tags": "0100001111100111010100100100001000100110110110111110111110110001001100001121112222212221222111221122212121111112122221121212122112112221121121211111111111111111111111111", "positions_angstrom": [[1.488, 1.186, 7.262], [3.908, 1.543, 10.322], [5.208, 3.607, 6.606], [2.001, 6.512, 8.827], [0.108, 1.765, 7.957], [2.524, 10.424, 7.036], [8.895, 2.722, 11.289], [5.754, 9.241, 11.702], [3.281, 3.81, 11.755], [3.008, 1.246, 12.722], [9.418, 9.646, 17.096], [10.142, 4.735, 8.257], [2.964, 9.984, 8.555], [9.368, 0.058, 10.548], [2.133, 9.343, 11.948], [5.628, 9.787, 13.228], [0.076, 7.246, 5.463], [7.822, 6.947, 13.565], [6.92, 10.474, 6.475], [4.554, 9.531, 10.593], [5.449, 0.636, 6.809], [6.545, 5.991, 6.748], [4.07, 5.271, 11.826], [3.738, 6.014, 6.471], [5.057, 3.62, 8.223], [6.693, 3.748, 10.138], [7.717, 6.801, 5.992], [5.443, 2.107, 6.129], [2.614, 6.814, 5.639], [1.752, 9.341, 6.105], [2.08, 7.323, 10.189], [5.653, 4.68, 9.286], [9.348, 0.839, 7.447], [1.266, 7.563, 7.831], [6.163, 7.641, 11.669], [9.539, 5.99, 7.436], [3.376, 6.123, 8.056], [2.194, 8.016, 14.865], [8.186, 4.093, 10.666], [9.103, 8.836, 6.578], [1.708, 0.286, 12.61], [0.278, 1.901, 9.543], [10.342, 3.314, 7.476], [4.0, 9.585, 15.119], [5.414, 3.603, 13.819], [9.23, 7.217, 6.392], [3.875, 2.259, 11.796], [7.696, 7.014, 11.98], [4.675, 5.408, 10.334], [9.119, 4.462, 9.432], [9.941, 1.521, 10.875], [4.172, 0.146, 9.434], [2.158, 7.7, 11.739], [6.707, 3.986, 14.682], [8.592, 8.022, 10.987], [0.893, 7.2, 12.594], [0.896, 7.279, 14.208], [7.96, 9.428, 8.672], [0.55, 1.216, 12.0], [6.961, 10.089, 11.04], [6.523, 4.466, 6.18], [3.907, 4.44, 6.043], [3.986, 0.092, 6.289], [8.228, 9.461, 10.285], [1.427, 7.761, 6.214], [8.323, 10.082, 7.245], [5.179, 5.061, 13.022], [3.361, 6.679, 12.235], [5.176, 6.732, 6.281], [1.083, 5.178, 8.867], [6.45, 5.825, 8.399], [5.37, 0.556, 8.428], [7.415, 1.591, 20.36], [2.972, 1.357, 16.254], [7.452, 4.12, 22.715], [6.612, 1.271, 15.498], [5.764, 9.423, 19.0], [9.23, 5.482, 20.799], [7.453, 7.901, 24.094], [0.457, 6.654, 22.512], [3.952, 4.126, 22.724], [5.703, 5.237, 22.998], [3.95, 7.904, 24.1], [9.179, 7.998, 20.659], [5.703, 10.492, 23.007], [0.452, 4.125, 22.724], [9.202, 1.355, 24.487], [5.622, 2.737, 20.482], [2.201, 1.36, 24.494], [3.952, 2.656, 24.118], [5.702, 1.357, 24.484], [0.389, 6.834, 20.397], [7.449, 6.872, 20.363], [3.553, 2.69, 18.707], [2.202, 9.052, 24.531], [2.202, 3.804, 24.537], [4.987, 6.595, 15.769], [2.171, 0.251, 20.882], [9.199, 3.8, 24.536], [0.455, 9.379, 22.714], [3.945, 1.407, 22.531], [5.668, 7.989, 20.517], [2.201, 6.61, 24.478], [1.212, 0.077, 14.156], [7.451, 1.402, 22.529], [5.412, 3.611, 17.155], [10.207, 8.359, 14.571], [5.686, 5.495, 20.84], [7.412, 5.403, 18.941], [5.771, 4.199, 19.12], [9.345, 6.736, 16.794], [3.94, 6.655, 22.514], [9.181, 9.447, 19.172], [0.454, 7.902, 24.099], [5.704, 9.048, 24.526], [2.202, 10.498, 23.012], [7.452, 9.375, 22.708], [5.674, 0.243, 20.815], [0.571, 0.196, 19.011], [3.95, 9.379, 22.714], [3.998, 6.802, 20.329], [0.452, 2.655, 24.119], [3.938, 1.483, 20.409], [9.203, 6.605, 24.466], [0.411, 1.608, 20.46], [9.202, 5.236, 22.998], [2.202, 5.242, 23.003], [3.54, 7.545, 16.539], [7.453, 0.194, 18.951], [5.705, 3.802, 24.537], [2.284, 8.053, 20.59], [2.115, 9.347, 17.208], [5.7, 6.608, 24.465], [0.454, 1.407, 22.532], [7.452, 2.653, 24.115], [2.141, 5.476, 20.803], [9.226, 0.242, 20.843], [9.201, 9.045, 24.524], [2.05, 6.457, 17.041], [9.127, 4.122, 19.057], [9.204, 10.492, 23.007], [7.322, 8.83, 15.266], [7.45, 6.649, 22.51], [0.394, 5.362, 16.674], [3.898, 5.19, 19.018], [5.968, 10.113, 15.197], [2.093, 9.442, 19.246], [7.988, 5.459, 11.511], [9.321, 4.013, 17.024], [3.654, 3.09, 16.621], [0.551, 2.998, 18.986], [2.376, 10.196, 15.577], [2.244, 2.833, 20.778], [9.143, 2.725, 20.577], [0.474, 8.256, 18.954], [7.314, 3.063, 16.387], [7.505, 8.214, 18.775], [3.972, 7.962, 18.585], [5.284, 2.463, 12.65], [3.824, 10.466, 19.054], [4.105, 3.414, 14.818], [2.089, 3.98, 17.087], [7.443, 2.895, 18.672], [2.151, 4.088, 19.324], [6.35, 6.082, 14.489], [8.986, 8.316, 15.949], [0.598, 5.806, 14.77], [5.558, 9.641, 17.008], [0.459, 5.41, 18.871]]}, "structure_after_r2SCAN": {"cell_angstrom": [10.5, 10.5, 30.0], "elements": "O O Si Si Si Si O Si O O O Si O O O O O O O O Si Si Si Si O O O O O O O Si O O O O O O Si O Si O O O Si Si Si Si O O Si Si Si O O O Si O O O O O O Si Si Si O O O O O O Hf O O O Hf O Hf O O Hf Hf O Hf O O O O Hf O Hf Hf O O O O O O O O O O O O O O O O Hf O O Hf Hf O Hf O O O O Hf Hf Hf O Hf Hf Hf Hf O O O O O O Hf O O O O Hf Hf O O Hf O Nb Nb O O Nb O Nb O O O Mg O O O O O O O Nb Mg Nb O O O", "tags": "0100001111100111010100100100001000100110110110111110111110110001001100001121112222212221222111221122212121111112122221121212122112112221121121211111111111111111111111111", "positions_angstrom": [[1.488, 1.186, 7.262], [3.821, 1.519, 10.276], [5.208, 3.607, 6.606], [2.001, 6.512, 8.827], [0.108, 1.765, 7.957], [2.524, 10.424, 7.036], [8.849, 2.678, 11.27], [5.712, 9.121, 11.638], [3.142, 3.747, 11.702], [2.853, 1.138, 12.647], [8.667, 9.003, 16.801], [10.142, 4.735, 8.257], [2.964, 9.984, 8.555], [9.336, 0.005, 10.558], [1.959, 9.218, 11.968], [5.606, 9.534, 13.19], [0.076, 7.246, 5.463], [7.713, 6.852, 13.59], [6.92, 10.474, 6.475], [4.514, 9.501, 10.58], [5.449, 0.636, 6.809], [6.545, 5.991, 6.748], [3.965, 5.187, 11.807], [3.738, 6.014, 6.471], [5.057, 3.62, 8.223], [6.695, 3.752, 10.128], [7.717, 6.801, 5.992], [5.443, 2.107, 6.129], [2.614, 6.814, 5.639], [1.752, 9.341, 6.105], [2.086, 7.32, 10.176], [5.653, 4.68, 9.286], [9.348, 0.839, 7.447], [1.266, 7.563, 7.831], [6.132, 7.522, 11.592], [9.539, 5.99, 7.436], [3.376, 6.123, 8.056], [1.965, 7.58, 14.75], [8.186, 4.062, 10.66], [9.103, 8.836, 6.578], [1.558, 0.178, 12.596], [0.242, 1.868, 9.547], [10.342, 3.314, 7.476], [3.57, 9.505, 14.543], [5.116, 3.447, 13.813], [9.23, 7.217, 6.392], [3.711, 2.184, 11.756], [7.649, 6.935, 11.96], [4.647, 5.347, 10.352], [9.127, 4.474, 9.449], [9.886, 1.48, 10.86], [4.172, 0.146, 9.434], [2.044, 7.586, 11.744], [6.372, 3.711, 14.749], [8.56, 7.969, 11.017], [0.763, 6.941, 12.467], [0.621, 6.91, 14.089], [7.96, 9.428, 8.672], [0.451, 1.183, 12.014], [6.92, 10.001, 11.027], [6.523, 4.466, 6.18], [3.907, 4.44, 6.043], [3.986, 0.092, 6.289], [8.208, 9.409, 10.283], [1.427, 7.761, 6.214], [8.323, 10.082, 7.245], [5.011, 4.94, 13.056], [3.273, 6.596, 12.231], [5.176, 6.732, 6.281], [1.083, 5.178, 8.867], [6.45, 5.825, 8.399], [5.37, 0.556, 8.428], [6.771, 0.922, 20.14], [2.675, 0.931, 16.17], [6.768, 3.418, 22.501], [6.157, 0.666, 15.643], [5.054, 8.794, 18.83], [8.573, 4.819, 20.602], [6.769, 7.199, 23.88], [-0.227, 5.952, 22.299], [3.268, 3.424, 22.511], [5.019, 4.534, 22.784], [3.267, 7.202, 23.886], [8.51, 7.338, 20.377], [5.019, 9.79, 22.793], [-0.231, 3.423, 22.51], [8.518, 0.653, 24.273], [4.998, 2.073, 20.324], [1.518, 0.658, 24.28], [3.268, 1.954, 23.904], [5.019, 0.655, 24.27], [-0.279, 6.218, 20.174], [6.767, 6.233, 20.154], [3.024, 2.224, 18.559], [1.519, 8.35, 24.317], [1.518, 3.102, 24.323], [4.451, 5.98, 15.79], [1.484, -0.451, 20.672], [8.515, 3.098, 24.322], [-0.229, 8.677, 22.5], [3.261, 0.704, 22.317], [4.98, 7.336, 20.326], [1.517, 5.907, 24.264], [0.927, -0.101, 14.09], [6.767, 0.7, 22.315], [4.874, 3.105, 16.98], [9.981, 8.029, 14.435], [5.005, 4.832, 20.658], [6.747, 4.783, 18.748], [5.103, 3.564, 18.981], [8.757, 6.198, 16.404], [3.256, 5.953, 22.3], [8.477, 8.798, 18.86], [-0.23, 7.2, 23.885], [5.021, 8.346, 24.312], [1.519, 9.796, 22.798], [6.769, 8.673, 22.494], [5.018, -0.434, 20.613], [-0.091, -0.405, 18.752], [3.267, 8.677, 22.5], [3.302, 6.161, 20.17], [-0.232, 1.953, 23.905], [3.291, 0.879, 20.211], [8.52, 5.903, 24.252], [-0.258, 0.939, 20.233], [8.518, 4.534, 22.784], [1.518, 4.54, 22.789], [3.013, 6.98, 16.501], [6.733, -0.433, 18.676], [5.022, 3.1, 24.323], [1.558, 7.376, 20.425], [1.618, 8.849, 17.014], [5.017, 5.906, 24.251], [-0.23, 0.705, 22.318], [6.768, 1.951, 23.901], [1.469, 4.776, 20.589], [8.533, -0.442, 20.586], [8.517, 8.343, 24.31], [1.434, 5.956, 16.907], [8.497, 3.511, 18.889], [8.52, 9.79, 22.793], [6.549, 8.034, 15.354], [6.767, 5.946, 22.296], [-0.168, 4.827, 16.451], [3.257, 4.668, 18.776], [5.459, 9.58, 15.164], [1.433, 8.804, 19.052], [7.998, 5.391, 11.571], [8.735, 3.471, 16.857], [3.155, 2.715, 16.389], [-0.104, 2.403, 18.804], [2.039, 9.781, 15.447], [1.585, 2.131, 20.548], [8.495, 2.058, 20.376], [-0.177, 7.656, 18.712], [6.862, 2.558, 16.327], [6.775, 7.59, 18.59], [3.211, 7.445, 18.544], [5.114, 2.355, 12.598], [3.16, 9.932, 18.86], [3.692, 3.161, 14.634], [1.466, 3.415, 16.907], [6.811, 2.284, 18.502], [1.509, 3.442, 19.104], [6.041, 5.918, 14.638], [8.458, 7.734, 15.494], [0.225, 5.429, 14.568], [4.576, 8.889, 16.791], [-0.208, 4.846, 18.63]]}, "run_times": ["melt and quench of 2 cells with the learned potential PET-MAD, 64 runs (169 atoms): 3,470 to 7,090 s each on 4 vCPUs (AMD EPYC, Intel Xeon).", "r²SCAN relaxation, 128 runs (169 atoms): 114 to 1,054 s each on 16 vCPUs (AMD EPYC, Intel Xeon).", "HSE06 single point, 4 runs (169 atoms): 475 to 845 s each on 16 vCPUs (AMD EPYC, Intel Xeon)."]}